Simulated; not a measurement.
{"series": "Capture at the levels of C_O–W_Hf in Hf₀.₅Zr₀.₅O₂ in hafnia's polar orthorhombic form, with Hf and Zr in alternate (001) planes", "what_changes": "the charge", "about": "These values are gathered from the members' own records, and the series may have further members that aren't given here. A pair of members is compared in the methods that have both. The methods disagree on it if two put it in opposite orders, each by more than any stated margin, and it's otherwise too close to tell if one is within that margin. Signs are counted likewise. A percentage is null where the mean size is within the margin. Agreement between methods doesn't show that they're right.", "quantities": [{"quantity": "the level above the valence band, in eV", "methods_and_checks": ["DFT, in supercells of 120 to 224 sites, with the screened hybrid HSE06, r²SCAN with 1/ε∞ of exact exchange (DD-r²SCAN), the middle-range hybrid HISS and plain r²SCAN. Each has its own band edges and its own curves, along the line between the two charges' minima. A small v is a vacancy. HSE06's levels passed their lab check, missing 55 measured ones, mostly in Si, Ge and GaN, by 0.13 eV on average (10% of the gap), while HISS's and r²SCAN's failed it. HSE06's differences within a host missed by 0.14 eV, nearly their own mean size, its only three in oxides were about 0.4 eV too shallow, and no gate oxide or silicon nitride was checked."], "members": [{"member": "(+1/0)", "note": "It lies on site 2 of O's 4 kinds (2 Hf and 1 Zr at a mean 2.11 Å in the crystal). +1 is never the stable charge.", "HSE06": 2.12, "DD-r²SCAN": 2.49, "HISS": 2.68, "r²SCAN": 1.45}, {"member": "(-2/-3)", "note": "It lies on site 3 of O's 4 kinds (2 Hf and 2 Zr at a mean 2.19 Å in the crystal). -3 is never the stable charge.", "HSE06": 5.17, "DD-r²SCAN": 5.53, "HISS": 5.85, "r²SCAN": 4.36}], "agreement": {"margin": 0.03, "all methods": {"on_each_member's_sign": {"disagree": 0}, "on_each_pair's_order": {"disagree": 0}}, "DD-r²SCAN against HSE06": {"on_each_member's_sign": {"disagree": 0}, "on_each_pair's_order": {"disagree": 0}, "mean_difference": 0.365, "mean_absolute_difference_as_percent_of_the_mean_size": 10.0, "mean_absolute_difference_in_changes_between_members_as_percent_of_their_mean_size": 0.3}, "HISS against HSE06": {"on_each_member's_sign": {"disagree": 0}, "on_each_pair's_order": {"disagree": 0}, "mean_difference": 0.62, "mean_absolute_difference_as_percent_of_the_mean_size": 17.0, "mean_absolute_difference_in_changes_between_members_as_percent_of_their_mean_size": 3.9}, "r²SCAN against HSE06": {"on_each_member's_sign": {"disagree": 0}, "on_each_pair's_order": {"disagree": 0}, "mean_difference": -0.74, "mean_absolute_difference_as_percent_of_the_mean_size": 20.3, "mean_absolute_difference_in_changes_between_members_as_percent_of_their_mean_size": 4.6}}}, {"quantity": "the mean of the two charges' relaxation energies, in eV", "methods_and_checks": ["DFT, in supercells of 120 to 224 sites, with the screened hybrid HSE06, r²SCAN with 1/ε∞ of exact exchange (DD-r²SCAN), the middle-range hybrid HISS and plain r²SCAN. Each has its own band edges and its own curves, along the line between the two charges' minima. A small v is a vacancy. These missed their lab check: 20 in HSE06, mostly in GaN, were too large by 0.17 eV on average (53% of their mean), as an offset and not a factor, though changes within a host were good to 28%."], "members": [{"member": "(+1/0)", "note": "It lies on site 2 of O's 4 kinds (2 Hf and 1 Zr at a mean 2.11 Å in the crystal). +1 is never the stable charge.", "HSE06": 1.02, "DD-r²SCAN": 1.06, "HISS": 1.12, "r²SCAN": 0.94}, {"member": "(-2/-3)", "note": "It lies on site 3 of O's 4 kinds (2 Hf and 2 Zr at a mean 2.19 Å in the crystal). -3 is never the stable charge. r²SCAN's rests on an extended curve.", "HSE06": 0.87, "DD-r²SCAN": 0.9, "HISS": 0.95, "r²SCAN": 0.78}], "agreement": {"margin": 0.03, "all methods": {"on_each_member's_sign": {"disagree": 0}, "on_each_pair's_order": {"disagree": 0}}, "DD-r²SCAN against HSE06": {"on_each_member's_sign": {"disagree": 0}, "on_each_pair's_order": {"disagree": 0}, "mean_difference": 0.035, "mean_absolute_difference_as_percent_of_the_mean_size": 3.7, "mean_absolute_difference_in_changes_between_members_as_percent_of_their_mean_size": 6.7}, "HISS against HSE06": {"on_each_member's_sign": {"disagree": 0}, "on_each_pair's_order": {"disagree": 0}, "mean_difference": 0.09, "mean_absolute_difference_as_percent_of_the_mean_size": 9.5, "mean_absolute_difference_in_changes_between_members_as_percent_of_their_mean_size": 13.3}, "r²SCAN against HSE06": {"on_each_member's_sign": {"disagree": 0}, "on_each_pair's_order": {"disagree": 0}, "mean_difference": -0.085, "mean_absolute_difference_as_percent_of_the_mean_size": 9.0, "mean_absolute_difference_in_changes_between_members_as_percent_of_their_mean_size": 6.7}}}, {"quantity": "the classical barrier to capturing an electron, in eV, where the level is in the gap and the curves give one under 2.5", "methods_and_checks": ["DFT, in supercells of 120 to 224 sites, with the screened hybrid HSE06, r²SCAN with 1/ε∞ of exact exchange (DD-r²SCAN), the middle-range hybrid HISS and plain r²SCAN. Each has its own band edges and its own curves, along the line between the two charges' minima. A small v is a vacancy. These missed their lab check: half of 16 in HSE06 were 0.12 to 2.3 eV where the measured activation energy is under 0.09, so a high one doesn't show that the real capture is slow."], "members": [{"member": "(+1/0)", "note": "It lies on site 2 of O's 4 kinds (2 Hf and 1 Zr at a mean 2.11 Å in the crystal). +1 is never the stable charge."}, {"member": "(-2/-3)", "note": "It lies on site 3 of O's 4 kinds (2 Hf and 2 Zr at a mean 2.19 Å in the crystal). -3 is never the stable charge.", "HSE06": 0.05, "DD-r²SCAN": 0.0, "HISS": 0.02}]}]}